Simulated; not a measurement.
{"title": "Selective deposition: Mo(CO)₆ [hexacarbonylmolybdenum] on a layer of the inhibitor OctPO₃H₂ [octylphosphonic acid] on amorphous SiO₂ with 4.1 OH per nm²", "layer": {"each_molecule_binds_by": "OctPO₃H₂ + OH* → PC₈H₁₈O₃* + H₂O", "molecules_in_the_full_cell": 6, "molecules_per_nm2": 4.1, "note": "The layer is taken as given here, whether or not it would form and last at a process's temperature."}, "notation": "A star marks what is bound to the surface, and an inhibitor's group is written as its formula in square brackets.", "series": [{"series": "Selective deposition: Mo(CO)₆ [hexacarbonylmolybdenum] on a layer of OctPO₃H₂ [octylphosphonic acid] on each surface", "what_changes": "the surface"}, {"series": "Selective deposition: each precursor on a layer of OctPO₃H₂ [octylphosphonic acid] on amorphous SiO₂ with 4.1 OH per nm²", "what_changes": "the precursor"}, {"series": "Selective deposition: Mo(CO)₆ [hexacarbonylmolybdenum] on a layer of each inhibitor on amorphous SiO₂ with 4.1 OH per nm²", "what_changes": "the inhibitor"}], "method": {"slab": "The slab was cut from a glass that the learned potential PET-MAD-S 1.6 quenched from the melt, and that r²SCAN+rVV10 relaxed to zero stress. Its lower part is held, and the cut bonds there are capped with H or OH. That potential chose which silanols to condense, and annealed the top, and r²SCAN+rVV10 then chose among several forms. Learned potentials proposed the layer's packing. For this record DFT relaxed all but the 34 held atoms of the slab's 269 (Si₂₉P₆C₄₈H₁₁₄O₇₂), in a periodic cell of 12.05 by 12.04 Å at 91° (1.45 nm²) that is 37.5 Å high. Those atoms and that height are the full layer's.", "dft": "Plane-wave PAW DFT, with a cutoff of 540 eV (around which the plane waves fade out), the Γ point alone, Gaussian smearing of 0.01 eV and a dipole correction. Each gas is one molecule in a box, at the same cutoff. Structures were converged on r²SCAN+rVV10's own forces, to 0.05 eV/Å, or at worst 0.1, unless a doubt says otherwise, by our optimiser, in which a learned potential only chooses the next point. Each energy is then a single point with a search for lower electronic states, magnetic ones included. The values in HSE06-D3(BJ), optB88-vdW, rev-vdW-DF2 and ωB97M-V are such single points on r²SCAN+rVV10's structures, and not those methods' own minima or saddles.", "search": "The structures were proposed by the potential PET-MAD (PET-MAD-S 1.6, learned from r²SCAN without spin), with D3(BJ) added. For binding, the whole precursor was dropped on the layer from up to 40 starts, and the lowest were briefly annealed with the layer. A reaction's own start counts as bound too, unless the potential's way in to it has a hump that would hinder it. A lower start behind such a hump is noted, or listed as a reaction if it binds by over 1.8 eV. Each search's energies count from the lowest, in DFT, of a few forms of the layer alone, among them any lower one that it had itself made. These reactions were searched, unless a note says otherwise: the sort that is fastest on the clean face and up to two others, at the roomiest places that the layer leaves, and the likeliest of a few sorts of attack on the inhibitor. For each, the precursor was lowered into the layer from up to 40 starts, held with its bonds half made, and annealed. The lowest structures were climbed to saddles, or scanned along those bonds. Where the top was low, the precursor was also drawn back out by stages, to look for a higher point on its way in. DFT then converged the best path's top and its products, but didn't follow the path between them. A saddle has a negative curvature in DFT along the reacting bonds, and may have soft unstable motions besides. Where none was reached, the top is a structure that springs held, without the springs' energy, which can lie above or below the true saddle. Where the way in has a top too, the values are for the one whose free energy at 500 K is estimated to be higher, and each rate takes whichever is higher by its own method and temperature. A second learned potential also annealed some of the best structures, and its structure is used where DFT found that clearly lower. A lower pose or path, or another reaction altogether, may exist.", "warnings": "The optimiser's points go through the program's interface for dynamics, which can warn of a trajectory's energy whenever the search jumps to an unrelated structure. A real change of electronic state at a given structure shows against its single point, and is then listed as a doubt.", "states": "All of these are r²SCAN+rVV10's, unless a key names another method. An atom's number is its place in the cell, and a bonded neighbour is any atom within about 1.3 times the sum of the covalent radii, which at a saddle can be a mere contact. Energies count from the surface before the step, with any arriving gas far away. A slab's gap and edges are those of the whole thin slab at its k-points, surface states and underside included, so they aren't the material's own. The dipole is the whole cell's, and is positive where its positive end is on top. The room above a site is the mean distance to the inhibitors' nearest heavy atom from points 1.5, 3 and 4.5 Å above it, each counted up to 6 Å. Positions are those of the precursor and the atoms that hold it, with the vacuum along +z.", "rates": "Rates are by transition-state theory, from each named method's energies on r²SCAN+rVV10's structures, with a value for each temperature. The spread is the range of the methods' logarithms. rev-vdW-DF2 and optB88-vdW are close kin, so their agreement shows little. Gases are ideal, with their translation, rigid rotation, symmetry number and spin. Estimated vibrations come from a rule of ours, which turns a gas's rigid motions into soft vibrations and is fitted to calculated ones, so their prefactors are only typical ones. On 919 calculated states, most of them outside that fit, it misses the free energy's thermal part by 12% on average (about 13-fold in a rate at 280 °C), and by far more with bulky ligands, so it's shifted to match a like calculated state where there is one. For a bulky precursor that is bonded or reacting on an insulator's layer, that shift instead comes from fits of ours to how tightly its structure is held, made on about 4,000 calculated states. With each face left out in turn, they miss those states' thermal part by 5% on average (about threefold in a rate at 250 °C). They're less sure in the most crowded states, and at a top that is no saddle. Every site is taken to cover 0.2 nm², to match the calculated one, to ignore its neighbours and to trap each molecule that strikes it while it's empty. Desorption follows from that by detailed balance. “At once” marks a constant over kT/h, about 10¹³ s⁻¹, where this theory fails and no spread is given. A reaction's rate is how fast an unreacted site is converted for good, if that were its only reaction. A product can fall back until its by-product leaves, or until a further step uses it up, which is assumed to take a second. Only the time that a site spends unreacted is counted, so a rate can exceed that step's. The rate includes the wait for a molecule, so it can't exceed the collisions, and methods that all reach that limit may still differ on the barrier. Tunnelling, other conformers and a weakly bound molecule's free gliding are left out, so the spread isn't the whole error. These are single steps on an ideal face, and not rates of growth."}, "known_errors": ["This method's transition states missed our check against measurements: r²SCAN+rVV10 put 18 of 19, mostly of small molecules on silicon and metals, lower against the gas than experiments do, and was off by 0.38 eV on average (76% of their mean size, or 3.7 decades in a rate at 250 °C), and rev-vdW-DF2 by 0.30 eV (59%). A second check judged r²SCAN+rVV10's mean errors by pass marks that we fixed beforehand. Its measurements are mostly of small molecules, and its desorptions mostly of weakly bound ones, near 200 K. The 55 free-energy barriers to desorption from metals were 22% off, mostly too high, which passes, but is no better than guessing one value for all (rev-vdW-DF2 was 30% off, mostly too low, and misses). Without Au and Ag r²SCAN+rVV10's error is 32%, which would miss. The 31 on bare oxides and graphite were 18% off, which passes (rev-vdW-DF2 was 29% off, and misses). The 20 prefactors of desorption were 1.5 decades off, mostly too high, which only just passes, but is no better than guessing one value for all. The 16 free-energy barriers to a first reaction on metals were 26% off, mostly too low, which misses (rev-vdW-DF2 was 26% off, mostly too low, and misses). The 14 free-energy barriers to a layer's decomposition on metals were 51% off, mostly too high, which misses, and is no better than guessing one value for all (rev-vdW-DF2 was 50% off, and misses). The worst was four times too high, in a perfect layer that left its fragments no free site, and 3 more layers gave no value. The 10 chances that a precursor reacts at a collision were 4.2 decades off, too high in 8, which misses, and is no better than guessing one value for all (rev-vdW-DF2 was 4.0 decades off, too high in 8, and misses). About half of those references are our estimates from the dose that saturates a face, whereas the calculation is for its best site. The 12 chances that H₂ or CH₄ reacts at a collision with a metal were 1.6 decades off, too high in 12, which passes (rev-vdW-DF2 was 1.0 decades off, too high in 10, and passes). The 43 full layers' densities were 27% off, which misses. On metals the outcome was right for 42 of 43 molecules that react on heating, and 18 of 27 that leave whole, which misses. Another 5 of its slowest cases hadn't ended. No rate was checked for a precursor of Mo, Ru or Hf, on a native oxide, or for any precursor on a layer.", "The layer is one packing in a small periodic cell, on an ideal slab, and a missing molecule repeats in every cell. A real layer has a range of gaps, and boundaries and dirt, and can spread aside to make room. A co-reactant can also change it, as by hydrolysing a silane's remaining ligands. So these numbers don't say whether a real film grows. No barrier in a layer has been checked against a measurement.", "Forty cases on layers were searched again, from another seed and with twice the effort. In r²SCAN+rVV10, 76 bound states moved by 0.06 eV on average (5% of the binding), and three were lower by 0.2 to 0.9 eV. 126 reactions' tops moved by 0.15 eV (13% of their mean distance from the gas's level): 12 were lower by 0.2 to 1.3 eV, and 14 higher by 0.2 to 1.0. So the fastest rate at 250 °C moved over a hundredfold on 17 of 75 faces. Both searches share their potentials and their rules for sites, and can miss the same path.", "Outside the rates, energies are electronic ones, extrapolated to no smearing, with no zero-point, thermal or entropy terms and no spin–orbit coupling. They hold for this slab and coverage, and the slab's size wasn't varied for this case.", "These are calculated steps on ideal slabs, and no forecast of whether or where a film grows, even where the methods agree. A rule that we built on such steps called 22 of 50 published cases of selective deposition rightly (44%), where always saying “no selectivity” gets 25.", "The SiO₂ slab isn't in its lowest form. The values here count from the slab as it was prepared, unless they say otherwise."], "doubts": ["This is one patch of 1.5 nm² of one glass, whose sites differ from each other and from other patches'. It has strained small rings, and hollows about 5 Å deep."], "on_the_full_layer": {"the_layer_alone": {"room_above_the_roomiest_site_Å": 2.6, "gap_eV": {"r²SCAN+rVV10": 5.5, "HSE06-D3(BJ)": 6.57}, "band_edges_from_the_vacuum_eV": {"r²SCAN+rVV10": {"highest_filled": -6.57, "lowest_empty": -1.07}, "HSE06-D3(BJ)": {"highest_filled": -7.35, "lowest_empty": -0.78}}, "dipole_e_Å": 0.19}, "binding": {"value": {"quantity": "adsorption energy of the whole precursor, which is negative where it binds", "eV": {"r²SCAN+rVV10": -0.51, "HSE06-D3(BJ)": -0.52, "optB88-vdW": -0.69, "rev-vdW-DF2": -0.42, "ωB97M-V": -0.56}, "agreement": "The slab's 5 methods with dispersion agree on the sign, and span 0.27 eV, or 53% of r²SCAN+rVV10's value."}, "held_by": "no bond or hydrogen bond, going by distances", "shortest_distances_Å": {"its C to an inhibitor's H": 2.58}, "height_of_its_Mo_above_the_undisturbed_layer's_highest_heavy_atom_Å": 0.5, "bader_charge_of_the_bound_molecule_e": -0.03}, "reactions": [{"sort": "loss of its CO to the gas", "equation": "Mo(CO)₆ → Mo(CO)₅* + CO"}, {"sort": "an attack at a lone pair of the inhibitor's O", "equation": "[C₈H₁₈O₃P]* + Mo(CO)₆ → [C₈H₁₈O₃P]Mo(CO)₅* + CO"}], "rates": {"celsius": [150, 250, 350], "gas_pressure_Pa": 10, "log10_collisions_with_a_site_per_second": [4.2, 4.2, 4.1], "the_whole_molecule": {"vibrations": "estimated", "entropy_of_adsorption_J_per_mol_K_at_250_C_and_1_bar": -162, "desorption": {"log10_prefactor_per_second_at_250_C": 16.4, "arrhenius_activation_energy_eV_at_250_C": {"r²SCAN+rVV10": 0.4, "optB88-vdW": 0.58, "HSE06-D3(BJ)": 0.41, "ωB97M-V": 0.44}, "log10_rate_constant_per_second": {"r²SCAN+rVV10": [11.7, 12.6, "at once"], "rev-vdW-DF2": [12.8, "at once", "at once"], "optB88-vdW": [9.5, 10.8, 11.7], "HSE06-D3(BJ)": [11.5, 12.5, 13.1], "ωB97M-V": [11.1, 12.1, 12.8], "spread": [3.3, null, null]}}, "log10_share_of_sites_taken_if_it_did_not_react": {"r²SCAN+rVV10": [-7.5, -8.5, -9.1], "rev-vdW-DF2": [-8.6, -9.4, -9.9], "optB88-vdW": [-5.3, -6.7, -7.6], "HSE06-D3(BJ)": [-7.3, -8.3, -9.0], "ωB97M-V": [-6.9, -8.0, -8.7], "spread": [3.3, 2.7, 2.3]}}, "reactions": [{"equation": "Mo(CO)₆ → Mo(CO)₅* + CO"}, {"equation": "[C₈H₁₈O₃P]* + Mo(CO)₆ → [C₈H₁₈O₃P]Mo(CO)₅* + CO, where the inhibitor's group is in square brackets", "vibrations": "estimated", "over_its_transition_state_from_the_bound_molecule": {"log10_prefactor_per_second_at_250_C": 10.4, "arrhenius_activation_energy_eV_at_250_C": {"r²SCAN+rVV10": 3.15, "rev-vdW-DF2": 3.37, "optB88-vdW": 3.24, "HSE06-D3(BJ)": 3.34, "ωB97M-V": 3.04}, "log10_rate_constant_per_second": {"r²SCAN+rVV10": [-27.1, -19.9, -15.1], "rev-vdW-DF2": [-29.8, -22.1, -16.9], "optB88-vdW": [-28.2, -20.8, -15.8], "HSE06-D3(BJ)": [-29.4, -21.8, -16.7], "ωB97M-V": [-25.8, -18.9, -14.2], "spread": [4.0, 3.2, 2.7]}}, "log10_reverse_rate_constant_per_second": {"r²SCAN+rVV10": [12.4, 12.4, 12.4], "rev-vdW-DF2": [12.1, 12.2, 12.3], "optB88-vdW": [12.0, 12.1, 12.1], "HSE06-D3(BJ)": [12.2, 12.3, 12.3], "ωB97M-V": [11.6, 11.8, 11.9], "spread": [0.8, 0.6, 0.5]}, "log10_chance_that_a_colliding_molecule_reacts_before_it_leaves": {"r²SCAN+rVV10": [-38.8, -32.6, -28.3], "rev-vdW-DF2": [-42.6, -35.7, -30.9], "optB88-vdW": [-37.7, -31.7, -27.5], "HSE06-D3(BJ)": [-41.0, -34.3, -29.8], "ωB97M-V": [-36.9, -31.0, -27.0], "spread": [5.7, 4.7, 3.9]}, "log10_rate_per_site_per_second_if_it_were_the_only_reaction": {"r²SCAN+rVV10": [-34.6, -28.4, -24.2], "rev-vdW-DF2": [-38.4, -31.5, -26.8], "optB88-vdW": [-33.5, -27.5, -23.4], "HSE06-D3(BJ)": [-36.8, -30.2, -25.7], "ωB97M-V": [-32.7, -26.9, -22.9], "spread": [5.7, 4.6, 3.9]}}]}}, "on_the_layer_with_one_molecule_missing": {"the_layer_alone": {"room_above_the_roomiest_site_Å": 3.5, "gap_eV": {"r²SCAN+rVV10": 5.8, "HSE06-D3(BJ)": 6.79}, "band_edges_from_the_vacuum_eV": {"r²SCAN+rVV10": {"highest_filled": -7.03, "lowest_empty": -1.22}, "HSE06-D3(BJ)": {"highest_filled": -7.74, "lowest_empty": -0.95}}, "dipole_e_Å": 0.06}, "binding": {"value": {"quantity": "adsorption energy of the whole precursor, which is negative where it binds", "eV": {"r²SCAN+rVV10": -0.48, "HSE06-D3(BJ)": -0.51, "optB88-vdW": -0.7, "rev-vdW-DF2": -0.43, "ωB97M-V": -0.54}, "agreement": "The slab's 5 methods with dispersion agree on the sign, and span 0.27 eV, or 56% of r²SCAN+rVV10's value."}, "held_by": "no bond or hydrogen bond, going by distances", "shortest_distances_Å": {"its O to an inhibitor's H": 2.52}, "height_of_its_Mo_above_the_undisturbed_layer's_highest_heavy_atom_Å": 1.0, "bader_charge_of_the_bound_molecule_e": -0.03, "notes_on_the_results": {"doubts": ["The search met a form of the layer that lies 0.29 eV below the one that it was given, and its energies count from that."]}}, "reactions": [{"sort": "loss of its CO to the gas", "equation": "Mo(CO)₆ → Mo(CO)₅* + CO"}, {"sort": "an attack at a lone pair of the inhibitor's O", "equation": "[C₈H₁₈O₃P]* + Mo(CO)₆ → [C₈H₁₈O₃P]Mo(CO)₅* + CO"}], "rates": {"celsius": [150, 250, 350], "gas_pressure_Pa": 10, "log10_collisions_with_a_site_per_second": [4.2, 4.2, 4.1], "the_whole_molecule": {"vibrations": "estimated", "entropy_of_adsorption_J_per_mol_K_at_250_C_and_1_bar": -162, "desorption": {"log10_prefactor_per_second_at_250_C": 16.4, "arrhenius_activation_energy_eV_at_250_C": {"r²SCAN+rVV10": 0.37, "optB88-vdW": 0.59, "HSE06-D3(BJ)": 0.4, "ωB97M-V": 0.43}, "log10_rate_constant_per_second": {"r²SCAN+rVV10": [12.0, 12.9, "at once"], "rev-vdW-DF2": [12.6, "at once", "at once"], "optB88-vdW": [9.4, 10.7, 11.6], "HSE06-D3(BJ)": [11.7, 12.6, "at once"], "ωB97M-V": [11.3, 12.3, 13.0], "spread": [3.2, null, null]}}, "log10_share_of_sites_taken_if_it_did_not_react": {"r²SCAN+rVV10": [-7.8, -8.7, -9.3], "rev-vdW-DF2": [-8.4, -9.2, -9.7], "optB88-vdW": [-5.2, -6.6, -7.5], "HSE06-D3(BJ)": [-7.5, -8.4, -9.1], "ωB97M-V": [-7.1, -8.2, -8.9], "spread": [3.2, 2.6, 2.2]}}, "reactions": [{"equation": "Mo(CO)₆ → Mo(CO)₅* + CO"}, {"equation": "[C₈H₁₈O₃P]* + Mo(CO)₆ → [C₈H₁₈O₃P]Mo(CO)₅* + CO, where the inhibitor's group is in square brackets", "vibrations": "estimated", "over_its_transition_state_from_the_bound_molecule": {"log10_prefactor_per_second_at_250_C": 11.7, "arrhenius_activation_energy_eV_at_250_C": {"r²SCAN+rVV10": 1.83, "rev-vdW-DF2": 2.0, "optB88-vdW": 1.98, "HSE06-D3(BJ)": 2.04, "ωB97M-V": 1.94}, "log10_rate_constant_per_second": {"r²SCAN+rVV10": [-10.1, -6.0, -3.1], "rev-vdW-DF2": [-12.1, -7.6, -4.5], "optB88-vdW": [-11.9, -7.4, -4.4], "HSE06-D3(BJ)": [-12.6, -8.0, -4.8], "ωB97M-V": [-11.5, -7.1, -4.0], "spread": [2.5, 2.0, 1.7]}}, "log10_reverse_rate_constant_per_second": {"r²SCAN+rVV10": [7.5, 8.4, 9.1], "rev-vdW-DF2": [8.0, 8.8, 9.4], "optB88-vdW": [7.0, 8.0, 8.7], "HSE06-D3(BJ)": [6.6, 7.7, 8.4], "ωB97M-V": [6.0, 7.2, 8.1], "spread": [2.0, 1.6, 1.3]}, "desorption_of_its_by_product": {"log10_rate_constant_per_second": {"r²SCAN+rVV10": ["at once", "at once", "at once"], "rev-vdW-DF2": ["at once", "at once", "at once"], "optB88-vdW": [12.8, "at once", "at once"], "HSE06-D3(BJ)": ["at once", "at once", "at once"], "ωB97M-V": ["at once", "at once", "at once"]}}, "log10_chance_that_a_colliding_molecule_reacts_before_it_leaves": {"r²SCAN+rVV10": [-22.2, -18.9, -16.6], "rev-vdW-DF2": [-24.7, -20.9, -18.3], "optB88-vdW": [-21.3, -18.2, -16.0], "HSE06-D3(BJ)": [-24.3, -20.6, -18.0], "ωB97M-V": [-22.8, -19.4, -17.0], "spread": [3.4, 2.7, 2.3]}, "log10_rate_per_site_per_second_if_it_were_the_only_reaction": {"r²SCAN+rVV10": [-18.0, -14.7, -12.5], "rev-vdW-DF2": [-20.5, -16.7, -14.2], "optB88-vdW": [-17.1, -14.0, -11.9], "HSE06-D3(BJ)": [-20.1, -16.4, -13.9], "ωB97M-V": [-18.6, -15.2, -12.9], "spread": [3.4, 2.7, 2.3]}}]}}, "run_times": ["annealing of the layer with the learned potential PET-MAD and D3(BJ), 2 runs (241 to 269 atoms): 1,584 to 1,885 s each on 16 vCPUs (AMD EPYC, Intel Xeon).", "search for the precursor's poses on the layer with the learned potential PET-MAD and D3(BJ) (282 atoms): 1,212 s on 32 vCPUs (AMD EPYC).", "search for the precursor's reaction in the layer with the learned potential PET-MAD and D3(BJ), 2 runs (282 atoms): 2,543 to 6,711 s each on 32 vCPUs (AMD EPYC, Intel Xeon).", "r²SCAN+rVV10 relaxation of a molecule in the DFT code, with the learned potential PET-MAD choosing the steps, 2 runs (2 to 13 atoms): 14 to 85 s each on 8 vCPUs (AMD EPYC).", "r²SCAN+rVV10 single point of a molecule in the DFT code, with a search for lower electronic states, 2 runs (2 to 13 atoms): 18 to 46 s each on 8 vCPUs (AMD EPYC).", "r²SCAN+rVV10 relaxation, with the learned potential PET-MAD choosing the steps, 22 runs (241 to 282 atoms): 60 to 535 s each on 16 vCPUs (AMD EPYC, Intel Xeon).", "anneals by molecular dynamics, and relaxations with a learned potential, and not DFT, 5 runs (254 to 282 atoms): 97 to 248 s each on one shared H100.", "r²SCAN+rVV10 single point, with a search for lower electronic states, 16 runs (241 to 282 atoms): 133 to 556 s each on 16 vCPUs (AMD EPYC, Intel Xeon).", "r²SCAN+rVV10 held relaxation, with the learned potential PET-MAD choosing the steps (282 atoms): 227 s on 16 vCPUs (AMD EPYC).", "r²SCAN+rVV10 search for a saddle in the DFT code, with the learned potential PET-MAD choosing the steps, 6 runs (254 to 282 atoms): 292 to 2,941 s each on 16 vCPUs (AMD EPYC, Intel Xeon).", "rev-vdW-DF2 single point, with a search for lower electronic states, 4 runs (241 to 269 atoms): 80 to 181 s each on 16 vCPUs (AMD EPYC, Intel Xeon).", "optB88-vdW single point, with a search for lower electronic states, 4 runs (241 to 269 atoms): 67 to 155 s each on 16 vCPUs (AMD EPYC, Intel Xeon).", "HSE06-D3(BJ) single point, with a search for lower electronic states, 4 runs (241 to 269 atoms): 457 to 950 s each on 16 vCPUs (Intel Xeon).", "ωB97M-V single point, with a search for lower electronic states (269 atoms): 2,099 s on 16 vCPUs (Intel Xeon).", "rev-vdW-DF2 single point of a molecule in the DFT code, with a search for lower electronic states, 2 runs (2 to 13 atoms): 12 to 25 s each on 8 vCPUs (AMD EPYC).", "optB88-vdW single point of a molecule in the DFT code, with a search for lower electronic states, 2 runs (2 to 13 atoms): 10 to 25 s each on 8 vCPUs (AMD EPYC).", "HSE06-D3(BJ) single point of a molecule in the DFT code, with a search for lower electronic states (13 atoms): 9 s on one H200.", "ωB97M-V single point of a molecule in the DFT code, with a search for lower electronic states (13 atoms): 17 s on one H200.", "HSE06-D3(BJ) single point of a molecule in the DFT code, with a search for lower electronic states (2 atoms): 11 s on 8 vCPUs (AMD EPYC).", "ωB97M-V single point of a molecule in the DFT code, with a search for lower electronic states (2 atoms): 28 s on 8 vCPUs (AMD EPYC).", "rev-vdW-DF2 single points on 5 structures in the DFT code, with a search for lower electronic states (282 atoms): 769 s on 16 vCPUs (Intel Xeon).", "optB88-vdW single points on 5 structures in the DFT code, with a search for lower electronic states (282 atoms): 387 s on 16 vCPUs (AMD EPYC).", "HSE06-D3(BJ) single points on 5 structures in the DFT code, with a search for lower electronic states (282 atoms): 3,700 s on 16 vCPUs (Intel Xeon).", "a run of the DFT code that needed more memory, 5 runs (241 to 282 atoms): 925 to 3,595 s each on 16 vCPUs (AMD EPYC, Intel Xeon).", "ωB97M-V single points on 5 structures in the DFT code, with a search for lower electronic states (282 atoms): 5,743 s on 32 vCPUs (AMD EPYC).", "search for the precursor's poses on the layer with the learned potential PET-MAD and D3(BJ) (254 atoms): 1,807 s on 16 vCPUs (AMD EPYC).", "search for the precursor's reaction in the layer with the learned potential PET-MAD and D3(BJ), 2 runs (254 atoms): 9,741 to 10,578 s each on 16 vCPUs (AMD EPYC).", "ωB97M-V single point, with a search for lower electronic states, 3 runs (241 to 254 atoms): 859 to 1,469 s each on 32 vCPUs (AMD EPYC, Intel Xeon).", "rev-vdW-DF2 single points on 7 structures in the DFT code, with a search for lower electronic states (254 atoms): 1,688 s on 16 vCPUs (Intel Xeon).", "optB88-vdW single points on 7 structures in the DFT code, with a search for lower electronic states (254 atoms): 1,801 s on 16 vCPUs (Intel Xeon).", "HSE06-D3(BJ) single points on 7 structures in the DFT code, with a search for lower electronic states (254 atoms): 4,820 s on 16 vCPUs (Intel Xeon).", "ωB97M-V single points on 7 structures in the DFT code, with a search for lower electronic states (254 atoms): 7,406 s on 32 vCPUs (AMD EPYC)."]}